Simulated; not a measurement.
{"formula": "RhO2", "space_group": "P4_2/mnm", "property": "relaxed structure and formation energy", "method": {"name": "r²SCAN", "program": "dft", "known_error": "On oxides and halides in our tests, it missed measured formation enthalpies by 0.07 eV per atom and volumes by 1% on average. Its competing phases and elements may have used one too. Put on one zero, their energies agreed within 0.13 meV per atom in nine of ten, but about one magnetic run in fifty ended in another state."}, "notes": ["A learned potential took the relaxation's first steps, and DFT finished it. No distortion of lower symmetry was looked for, except any that an order of spins or orbitals brings, so the crystal may be unstable against one.", "The hull is built from a list of measured and predicted phases of these elements, in the same method. Most of those were relaxed by a learned potential and then loosely by DFT, which in a few left the potential's cell as it was.", "In our tests the cohesive energies of 22 transition metals missed by 0.4 eV per atom on average, and a compound carries its elements' errors in proportion.", "The states at the Fermi level are averaged over about 0.1 eV.", "The formation energy is relative to fcc Rh and O₂ molecules.", "Without a U, r²SCAN can turn an insulating oxide or halide with moments into a metal.", "The calculation leaves out spin–orbit coupling, which is strong on Rh, and can change or remove the moments, and with them the order and any gap.", "r²SCAN can give a metal moments that are too large, or that the real one lacks, and can choose the wrong order."], "caution": "Some of these results are doubtful; see the notes after them.", "values": {"formation_energy_eV_per_atom": -0.956, "energy_above_hull_meV_per_atom": 0, "cohesive_energy_eV_per_atom": 4.66, "band_gap_eV": 0.0, "states_at_fermi_level_per_eV_per_atom": 0.44, "unenhanced_sommerfeld_coefficient_mJ_per_K2_per_mol_of_atoms": 1.03, "density_g_per_cm3": 7.18, "volume_Å3_per_atom": 10.4, "magnetic_order": "ferromagnetic", "kind_of_order_is_decided_in_this_method": false, "net_moment_μB_per_formula_unit": 0.71, "dimensions_of_bonding": 3, "is_polar": false, "nearest_neighbours_Å": {"Rh–O": 1.95}, "neighbours": {"Rh": "6 O (2 at 1.95 and 4 at 1.98 Å) [RhO₆ octahedron, angles 77 to 103°]", "O": "3 Rh (1 at 1.95 and 2 at 1.98 Å)"}, "shortest_distances_of_other_pairs_Å": {"Rh–Rh": 3.09}, "lowest_mixture_of_other_formulas": [{"formula": "Rh2O3", "space_group": "Pbcn", "share_of_atoms": 0.833, "formation_energy_eV_per_atom": -0.894, "structure_is_from": "the Materials Project"}, {"formula": "O2", "space_group": "C2/m", "share_of_atoms": 0.167, "formation_energy_eV_per_atom": -0.028, "structure_is_from": "the Materials Project"}], "energy_above_that_mixture_meV_per_atom": -206}, "measured": ["Measured at an unlisted temperature: a = 4.489 Å and c = 3.090 Å (Muller and Roy, Journal of the Less-Common Metals, 1968; COD 1538934). The relaxed volume is 0.2% larger. In the measured cell, the relaxed fractional coordinates put every atom within 0.01 Å of its measured place.", "The measured enthalpy of formation is −0.846 eV per atom, extrapolated from measurements at 850 to 1,050 K, at 298 K, from a solid-state electrochemical cell's emf, taken here to be of the form with space group P4_2/mnm (Jacob and Prusty, Journal of Alloys and Compounds, 2010).", "A measured enthalpy of formation is usually for about 298 K, and from the elements in their standard states. It includes zero-point motion and the heat that the compound and its elements take up from 0 K, which a calculated formation energy leaves out.", "Measured: density 7.2 g/cm³.", "Measured: density 7.2 g/cm³ (tetragonal, 298 K).", "Measured: formation enthalpy -244.9 kJ/mol (powder, 298.15 K, solid-state EMF cell)."], "structure": {"cell": {"a": 4.495, "c": 3.089}, "sites": [["Rh", "2a", 0, 0, 0], ["O", "4f", 0.3063, 0.3063, 0]], "relaxed_in": "r²SCAN", "before_relaxation": {"source": "a measured one from the Crystallography Open Database", "space_group": "P4_2/mnm", "cell": {"a": 4.489, "c": 3.09}, "sites": [["Rh", "2a", 0, 0, 0], ["O", "4f", 0.307, 0.307, 0]]}}, "notes_on_the_results": {"notes": ["Through its 6 O, Rh shares edges with 2 Rh, and corners with 8 Rh (Rh–O–Rh 129°).", "Learned potentials relaxed some other structures of this formula and put them higher, and DFT didn't calculate them. The nearest is in space group I4/m, and is estimated to lie about 90 meV per atom higher.", "The relaxed crystal is itself among the listed phases, one from the Materials Project, and the Materials Project or the COD lists a sample in its space group.", "The magnetic order is undecided, since the lowest states are too close to rank with confidence."]}, "run_times": {"relaxation_and_ground_state": ["The learned potential PET-MAD, first guess at the structure, which DFT may not use (6 atoms): 12 s on 4 vCPUs (AMD EPYC).", "r²SCAN single point, 10 runs: from 3 s (6 atoms, 144 k-points, spin-polarised) to 16 s (12 atoms, 216 k-points, spin-polarised, light settings) on 4 vCPUs, summing to 91 s.", "r²SCAN single point, 2 runs (12 atoms, spin-polarised): 12 s (216 k-points, light settings) and 17 s (704 k-points) on 16 vCPUs (AMD EPYC).", "r²SCAN relaxation (6 atoms, 588 k-points, spin-polarised, 5 steps): 14 s on 4 vCPUs (Intel Xeon 6975P-C).", "r²SCAN relaxation (6 atoms, 588 k-points, 6 steps): 3 s on one H100 GPU.", "r²SCAN relaxation (12 atoms, 704 k-points, spin-polarised, 4 steps): 14 s on 16 vCPUs (AMD EPYC).", "r²SCAN single point with band energies (6 atoms, 1,408 k-points, bands at 328 k-points, spin-polarised): 19 s on 4 vCPUs (Intel Xeon 6975P-C).", "Together these used 21 vCPU-minutes and 3 s of an H100."]}}